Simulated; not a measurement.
{"formula": "Bi3InSn2Se8", "space_group": "C2/m", "property": "point defect", "of": {"defect": "Sn on Bi's site", "site": ["Bi", "2a", 0, 0, 0]}, "method": {"name": "r²SCAN+rVV10 supercell at one k-point, searched from several starting structures in PBEsol, corrected for its size, and set against HSE06's band edges", "program": "VASP 6.6.1, with our DFT code for the band edges and the permittivity, and pydefect 0.10.1 for the correction", "known_error": "This sort of defect wasn't checked systematically, but donors' levels deeper than 0.1 eV were 0.4 eV from measured ones on average, and anion vacancies' 0.6 eV; formation energies were 0.5 eV off for Schottky and Frenkel pairs, nearly all in halides, and a like calculation of neutral oxygen vacancies was 0.8 eV off."}, "notes": ["Only the nearest neighbours are listed, so longer bonds may be left out.", "The remaining notes are on the crystal's structure and ground state.", "Without spin–orbit coupling, the gap in r²SCAN+rVV10 of a compound of Pb, Bi or Po can be far wider than the real one, as it is in PbTe and Bi₂Te₃.", "With spin–orbit coupling a gap in r²SCAN+rVV10 is usually too narrow, so it needn't be nearer the real one than the gap without."], "caution": "Some of these results are doubtful; see the notes after them.", "values": {"host_band_gap_eV": 0.65, "stable_charges": [1, -1], "further_charges_may_be_stable": true, "transition_levels": [{"charges": "+1/-1", "above_valence_band_eV": 0.24, "below_conduction_band_eV": 0.41}], "formation_energy_with_fermi_level_at_valence_band_top_eV": {"+1": 0.1, "0": 0.36, "-1": 0.58}, "formation_energy_with_fermi_level_in_mid_gap_eV": 0.26, "growth_for_these_energies": {"favours_the_defect": "most", "chemical_potentials_from_elements_at_0_K_eV": {"Sn": -0.58, "Bi": -0.54}, "in_equilibrium_with": ["the phases into which the crystal would decompose, in its place", "solid Bi₂Se₃ from the Materials Project", "solid SnSe from the Materials Project", "solid SnSe₂ from the Materials Project"]}, "opposite_growth": {"chemical_potentials_from_elements_at_0_K_eV": {"Sn": -0.34, "Bi": -0.17}, "in_equilibrium_with": ["the phases into which the crystal would decompose, in its place", "solid SnSe from the Materials Project", "solid In₂Se₃ (structure by analogy)", "solid BiIn₂Se₄ (structure by analogy)"], "adds_to_formation_energy_eV": 0.12}, "capture_of_a_carrier": {"charge_before": 0, "captures": "electron", "zero_phonon_line_eV": 0.42, "relaxation_energy_eV": 0.23, "mean_phonon_energy_meV": 17, "huang_rhys_factor": 13.7, "classical_barrier_to_nonradiative_capture_eV": 0.04, "emission_peak_if_radiative_eV": null, "emission_width_at_300_K_eV": null}}, "structure": {"cell": {"a": 13.636, "b": 4.123, "c": 15.429, "beta": 114.09}, "sites": [["Bi", "2a", 0, 0, 0], ["Bi", "4i", 0.3495, 0, 0.1396], ["In", "2d", 0, 0.5, 0.5], ["Sn", "4i", 0.2819, 0, 0.6428], ["Se", "4i", 0.0028, 0, 0.1918], ["Se", "4i", 0.1184, 0, 0.4648], ["Se", "4i", 0.3354, 0, 0.9365], ["Se", "4i", 0.3397, 0, 0.3209]], "relaxed_in": "r²SCAN+rVV10", "starting_structure": "a calculated one from the Open Quantum Materials Database"}, "ground_state": {"method": "r²SCAN+rVV10", "program": "our DFT code", "energy_above_hull_meV_per_atom": 8, "magnetic_order": "none"}, "notes_on_the_results": {"notes": ["Charges from +1 to −1 were calculated, in a supercell of 70 atoms whose images lie 12.4 Å apart. There, at one mean-value k-point, away from Γ, VASP relaxed ten defect structures with PBEsol, and then, with r²SCAN+rVV10, the best at each charge that the defect held. A relaxation stops, often at its first step in the second functional, once it is predicted to gain under 4 meV more in the first or 8 meV in the second, and that gain is counted. One that runs out of steps may have up to 50 meV left. The size correction (after Kumagai and Oba) uses a static permittivity of 26 to 69 by axis. Of two sites it is on the one that is lowest at a charge of −1, by 0.03 eV in PBEsol. Its other charges were started only there, and on another site its levels may differ.", "Aligned by the mean electrostatic potential, HSE06's valence-band top lies 0.14 eV below r²SCAN+rVV10's, and its conduction-band bottom 0.05 eV above r²SCAN+rVV10's, whose gap is 0.46 eV with the supercell's settings. Spin–orbit coupling is left out, and may narrow that gap by up to about 1 eV. Unless it is said below, a deep level stays put while those edges move, so its depth changes by that edge's shift.", "The level (+1/−1) takes more than one electron at once, but there the charge 0 lies 0.01 eV higher, so near that a negative U isn't shown.", "At a charge of −1, it has 6 Se at 2.90 to 2.96 Å, where Bi had 6 Se at 2.91 to 2.94 Å. At a charge of +1, it has 6 Se at 2.71 to 2.78 Å, where Bi had 6 Se at 2.91 to 2.94 Å.", "These energies put the crystal 8 meV per atom above its competing phases of other formulas, which is within the functional's error, so it is taken as level with them, which narrows the chemical potentials' range or fixes them.", "At a charge of 0 the defect can capture an electron from the conduction-band bottom, which frees 0.42 eV. The atoms then move, by 2.5 amu^½ Å in mass-weighted distance, and give 0.23 eV to phonons, so the emission peaks at 0.19 eV. Of that relaxation, 0.07 eV is the correction for the cell's size, mostly for the ions' polarisation beyond it. The motion and its forces are only those within the cell. By the forces that set off that motion, the phonons' mean energy is 17 meV, and so the Huang–Rhys factor is 14. That makes the band 0.15 eV wide at half its height in the cold, and 0.26 eV at 300 K. The two states' parabolas cross 0.04 eV up, which is the classical barrier to capture without light. Any error in HSE06's gap passes into these energies. This capture is at the level (0/−1), 0.23 eV above the valence-band top and 0.42 eV below the conduction-band bottom. That isn't among the levels above, since the state at a charge of 0 misses being stable by 0.01 eV where it comes nearest. In that state, with one unpaired electron and 50% of the atoms' spin on one Sn and two Se, it has 6 Se at 2.85 Å, where Bi had 6 Se at 2.91 to 2.94 Å. Stiff modes rule the phonons' mean energy, so the Huang–Rhys factor is a lower bound. By these energies so much of what the capture frees goes to phonons that it would hardly give light, so its peak and width are only for information. In our tests in GaN, this method's emission peaks were 0.15 to 0.9 eV too low.", "With the Fermi level less than 0.07 eV below the conduction-band bottom its energy is below zero, so it would form until it had pushed the Fermi level back.", "The remaining notes are on the crystal's structure and ground state.", "Spin–orbit coupling takes the ground state's density of states at the Fermi level from 0.00 to 0.03 per eV per atom."]}, "run_times": {"this_property": ["Our DFT code, r²SCAN single point (14 atoms, 36 k-points): 12 s on 4 vCPUs (AMD EPYC).", "Our DFT code, r²SCAN single point (14 atoms, 135 k-points): 10 s on 16 vCPUs (Intel Xeon).", "Our DFT code, r²SCAN single point with band energies, 3 runs (14 atoms, 80 k-points): from 26 s (bands at 10 k-points) to 75 s (bands at 98 k-points) on 4 vCPUs (Intel Xeon), summing to 2.2 min.", "Our DFT code, r²SCAN single point with band energies, 3 runs (14 atoms): from 7 s (64 k-points, bands at 4 k-points) to 15 s (80 k-points, bands at 10 k-points) on 16 vCPUs, summing to 32 s.", "Our DFT code, HSE06 single point with band energies (14 atoms, 40 k-points, bands at 4 k-points): 3.2 min on 32 vCPUs (AMD EPYC).", "Our DFT code, r²SCAN DFPT Γ-point phonons, permittivity and Born charges with their ground state (14 atoms, 135 k-points, 270-point k-mesh for the density and further k-points of its own for the field's response): 5.9 min on 16 vCPUs (AMD EPYC).", "pydefect, finite-size charge corrections, 11 runs: 2 to 3 s each on 4 vCPUs, summing to 24 s.", "Its runs, timed or not, include those on the perfect crystal, and any on an element, but not those behind its hull of competing phases."]}}